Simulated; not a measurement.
{"formula": "Nb", "space_group": "Im-3m", "property": "sound speeds, the Debye temperature, and rough estimates of the thermal conductivity", "method": {"name": "Christoffel's equation for sound, starting from the crystal as relaxed in revPBE", "program": "dft", "run_in": "revPBE", "by_quantity": ["Debye temperature, longitudinal speed of sound, transverse speed of sound: revPBE, from the elastic constants"], "in_general": "The elastic constants, from strained cells in the ground state's own method, give the speeds and the Debye temperature. Cahill's model gives the conductivity of a glass, and Slack's formula a rough one for the crystal, with no scattering calculated and the anharmonicity guessed from Poisson's ratio. In our test on 51 measured crystals, with r²SCAN's elastic constants, Slack's was typically off by a factor of 2.6, either way. The ground state's own program gives the stresses. Our own scripts fit the elastic constants to them, and apply the published formulas."}, "structure": {"cell": {"a": 3.323}, "sites": [["Nb", "2a", 0, 0, 0]], "relaxed_in": "revPBE", "starting_structure": "a measured one from the Crystallography Open Database"}, "values": {"longitudinal_sound_speed_of_a_polycrystal_in_km/s": 4.91, "shear_sound_speed_of_a_polycrystal_in_km/s": 1.81, "Debye_mean_of_the_sound_speeds_in_km/s": 2.0, "highest_sound_speed_in_any_direction_in_km/s": 5.33, "lowest_sound_speed_in_any_direction_in_km/s": 1.41, "acoustic_impedance_of_a_polycrystal_in_MRayl": 41.3, "Debye_temperature_from_the_elastic_constants_in_K": 225, "least_lattice_thermal_conductivity_at_300_K_by_Cahill's_model_in_W/(m_K)": 0.63, "lattice_thermal_conductivity_at_300_K_by_Slack's_formula_in_W/(m_K)": null}, "notes_on_the_results": {"notes": ["Sound, from the elastic constants by the DFT code's revPBE: in a polycrystal 4.91 km/s lengthwise and 1.81 in shear, from a bulk modulus of 166 GPa, a shear modulus of 27.5 GPa and a density of 8.41 g/cm³. Its acoustic impedance is 41.3 MRayl.", "The three waves' speeds in km/s are 5.33, 1.41 and 1.41 along a. Over all directions they range from 1.41 to 5.33.", "Debye temperature: 225 K, from a mean speed of 2.00 km/s, which is over the single crystal's directions and weights the slowest waves most.", "Cahill's model gives 0.63 W/(m K) at 300 K for the conductivity that its lattice would have as a glass, which is roughly the least that it could have.", "In revPBE it is a metal, whose electrons carry and scatter heat, so Slack's estimate is left out."]}, "run_times": {"this_calculation": ["revPBE relaxation in a fixed cell for the elastic constants, 2 runs (1 atom, 28×28×28 k-mesh, 1 step): 5 s each on 4 vCPUs (AMD EPYC)."]}}